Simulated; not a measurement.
{"formula": "CoIrZnGa", "space_group": "F-43m", "property": "Bader charges", "method": {"name": "r²SCAN, with Bader's analysis of the density", "program": "our DFT code", "known_error": "In our tests on over 100 crystals, our DFT code's and VASP's mean charges of an element differed by 0.01 e in the median, and by about 0.3 e at most, in perchlorates, where our DFT code's match a calculation with all the electrons."}, "notes": ["A Bader charge is not an oxidation state: in a salt it's usually smaller, and in an alloy it also counts how the atoms share the space.", "Our own script averages the atoms' charges, and gives any maximum of the density on a bond between two like atoms of a non-metal or metalloid to those atoms.", "Electrons between the atoms, as in an electride, count as an atom's unless the density has a maximum there.", "The values leave out spin–orbit coupling.", "The remaining notes are on the crystal's structure and ground state.", "r²SCAN puts the magnetic metals Cr, Fe and Co too low in energy beside many of their compounds, so one that has been made can seem unstable, most of all where that element is among its competing phases."], "caution": "The crystal's structure or ground state is in some doubt; see the notes after the results.", "structure": {"cell": {"a": 5.919}, "sites": [["Co", "4a", 0, 0, 0], ["Ir", "4b", 0.5, 0.5, 0.5], ["Zn", "4c", 0.25, 0.25, 0.25], ["Ga", "4d", 0.75, 0.75, 0.75]], "relaxed_in": "r²SCAN", "starting_structure": "a calculated one from the Open Quantum Materials Database"}, "values": {"mean_charges_e": {"Co": 0.13, "Ir": -1.2, "Zn": 0.47, "Ga": 0.6}, "mean_basin_volumes_Å3": {"Co": 11.5, "Ir": 19.3, "Zn": 10.2, "Ga": 10.9}}, "ground_state": {"method": "r²SCAN", "program": "our DFT code", "energy_above_hull_meV_per_atom": 37, "magnetic_order": "antiferromagnetic"}, "notes_on_the_results": {"notes": ["The remaining notes are on the crystal's structure and ground state.", "Only some starts reach its moments, and DFT often gives such a metal moments that the real one lacks, so this one's may not be real."]}, "run_times": {"this_property": ["Our DFT code, r²SCAN single point with Bader charges (8 atoms, 864 k-points, spin-polarised): 1.7 min on 4 vCPUs (Intel Xeon)."]}}